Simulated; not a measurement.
{"formula": "AgAlS2", "space_group": "I-42d", "property": "the band gap in LAK, TASK, mTASK or HLE17, semilocal stand-ins for a hybrid", "method": {"name": "a meta-GGA made for gaps, starting from the crystal as relaxed in r²SCAN", "program": "VASP 6.6.1", "settings": {"functional": "mTASK"}, "run_in": "mTASK", "in_general": "Each meta-GGA is self-consistent on the ground state's structure and magnetic order, without spin–orbit coupling. In our tests against measured gaps, mean errors for s–p semiconductors and wide-gap insulators were: TASK +0.1 and −0.5 eV, mTASK +0.4 and +0.5, LAK −0.2 and −2.4, HLE17 −0.3 and −1.7, and r²SCAN −0.6 and −2.5. All were low for oxides with empty d shells, and TASK averaged −0.7 in oxides and fluorides. VASP gives the levels, and our own scripts find the band edges. Any check in GPAW calls Libxc through a wrapper of our own for LAK and HLE17, and makes some of its PAW files afresh."}, "values": {"band_gap_in_mTASK_in_eV": 3.96, "excess_of_the_least_direct_gap_over_the_band_gap_in_mTASK_in_eV": 0.02}, "structure": {"cell": {"a": 5.732, "c": 10.34}, "sites": [["Ag", "4a", 0, 0, 0], ["Al", "4b", 0, 0, 0.5], ["S", "8d", 0.2953, 0.25, 0.125]], "relaxed_in": "r²SCAN", "starting_structure": "a measured one from the Crystallography Open Database"}, "notes_on_the_results": {"notes": ["Band gap in mTASK, by VASP, on the structure that r²SCAN gave: 3.96 eV, indirect, from a point near k = (0.56, 0, 0) to Γ. The least direct gap is 3.97 eV, at Γ. Here k is in the reciprocal axes of the conventional cell.", "Band gap in r²SCAN itself, by our DFT code in the ground state: 2.50 eV, indirect, from a point near k = (0.57, 0, 0) to Γ."]}, "run_times": {"this_calculation": ["VASP, mTASK ground state and band-edge search (8 atoms, 75 k-points): 1.7 min on 16 vCPUs (AMD EPYC)."]}}